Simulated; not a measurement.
{"title": "A matched pair for the selective deposition of Mo: MoCl₅, with SiMe₂(nOct)(NMe₂) as the inhibitor, on TiN(100) and on SiO₂", "precursor": "MoCl₅ [molybdenum pentachloride]", "inhibitor": "SiMe₂(nOct)(NMe₂) [(dimethylamino)dimethyl(octyl)silane]", "co-reactant": "H₂ [hydrogen]", "series": ["Selective deposition: each precursor, after SiMe₂(nOct)(NMe₂) [(dimethylamino)dimethyl(octyl)silane], on two surfaces. The first is bare TiN(100), and the second is amorphous SiO₂ with 4.1 OH per nm²", "Selective deposition: MoCl₅ [molybdenum pentachloride], after each inhibitor, on two surfaces. The first is bare TiN(100), and the second is amorphous SiO₂ with 4.1 OH per nm²"], "method": "Plane-wave PAW DFT, on periodic slabs. Learned potentials quenched any glass and proposed the poses and paths, and r²SCAN+rVV10 refined the lowest, so it gives the structures, bond lengths and charges. The other functionals' energies are single points on those structures, with hybrids only where the slab has a gap. A lower pose or path may exist, and only a few sorts of first reaction were searched. On a layer those were up to three sorts at what is left of the surface, and one attack on the inhibitor.", "known_errors": "Such calculations failed our test of whether they predict a measured selectivity. A kinetic rule, which we fixed beforehand, turned their energies into a call of growth on one surface, on the other, or with no selectivity. It was right for 22 of 50 published cases (44%), where always saying “no selectivity” is right for 25. Of the 25 selective cases it got 6 and had 3 backwards, and it called 9 of the other 25 selective. Where all the functionals agreed it was right for 19 of 38. On 24 further cases it got 11, as does that same guess. This tests the slabs, the energies and that rule together, and says nothing of any one energy's accuracy. The simpler comparisons of rates that are given here weren't tested themselves, and neither they nor the methods' agreement should be read as a forecast of whether or where a film grows. Each surface is one small, ideal patch, which is taken to stay as it is. A rate is that of the most reactive site that was found, however scarce, so a face with few such sites can seem as reactive as one with many. Steps, grain boundaries, dirt, later reactions, the precursor's decomposition in the gas and the growth of nuclei are left out, so a ratio of first steps' rates isn't a film's selectivity. This method's transition states missed our check against measurements: r²SCAN+rVV10 put 18 of 19, mostly of small molecules on silicon and metals, lower against the gas than experiments do, and was off by 0.38 eV on average (76% of their mean size, or 3.7 decades in a rate at 250 °C), and rev-vdW-DF2 by 0.30 eV (59%). A second check judged r²SCAN+rVV10's mean errors by pass marks that we fixed beforehand. Its measurements are mostly of small molecules, and its desorptions mostly of weakly bound ones, near 200 K. The 55 free-energy barriers to desorption from metals were 22% off, mostly too high, which passes, but is no better than guessing one value for all (rev-vdW-DF2 was 30% off, mostly too low, and misses). Without Au and Ag r²SCAN+rVV10's error is 32%, which would miss. The 31 on bare oxides and graphite were 18% off, which passes (rev-vdW-DF2 was 29% off, and misses). The 20 prefactors of desorption were 1.5 decades off, mostly too high, which only just passes, but is no better than guessing one value for all. The 16 free-energy barriers to a first reaction on metals were 26% off, mostly too low, which misses (rev-vdW-DF2 was 26% off, mostly too low, and misses). The 14 free-energy barriers to a layer's decomposition on metals were 51% off, mostly too high, which misses, and is no better than guessing one value for all (rev-vdW-DF2 was 50% off, and misses). The worst was four times too high, in a perfect layer that left its fragments no free site, and 3 more layers gave no value. The 10 chances that a precursor reacts at a collision were 4.2 decades off, too high in 8, which misses, and is no better than guessing one value for all (rev-vdW-DF2 was 4.0 decades off, too high in 8, and misses). About half of those references are our estimates from the dose that saturates a face, whereas the calculation is for its best site. The 12 chances that H₂ or CH₄ reacts at a collision with a metal were 1.6 decades off, too high in 12, which passes (rev-vdW-DF2 was 1.0 decades off, too high in 10, and passes). The 43 full layers' densities were 27% off, which misses. On metals the outcome was right for 42 of 43 molecules that react on heating, and 18 of 27 that leave whole, which misses. Another 5 of its slowest cases hadn't ended. No rate was checked for a precursor of Mo, Ru or Hf, on a native oxide, or for any precursor on a layer. The SiO₂ slab isn't in its lowest form. The values here count from the slab as it was prepared, unless they say otherwise.", "definitions": "Energies are electronic ones, in eV, with no zero-point term. A binding energy, a top and a reaction energy count from the surface and the molecule apart, and are negative where they lie lower. A reaction's top is its highest saddle, or what stands in for one, and its products may lie higher still. Its barrier is that top above the whole molecule's bound state, as it's given. No barrier was searched between that state and the gas or a path's start, so the desorption barrier is taken as the binding's size. A reaction's values are those of the site where its path was followed, and its product may lie lower at another. A table of the fastest reaction's rates takes each method's own fastest at each temperature. But on a layer each reaction's way in from the gas was followed too, and gives the top where it's the harder step. A layer's loss counts from the intact layer, with any co-reactant apart. It's that of one of the better-held molecules, so a weaker one may go sooner, and the last ones later. A method that has no value for it is given r²SCAN+rVV10's in the fates. Those and the uptakes are a freshly dosed layer's, before any co-reactant. A star marks what is bound to the surface, and ·H a molecule or ligand that has taken up a hydrogen.", "rates": {"about": "Rates are by transition-state theory, from each named method's energies on r²SCAN+rVV10's structures, with a value for each temperature. The spread is the range of the methods' logarithms. rev-vdW-DF2 and optB88-vdW are close kin, so their agreement shows little. Gases are ideal, with their translation, rigid rotation, symmetry number and spin. Calculated vibrations are r²SCAN+rVV10's harmonic ones, of the whole molecule and of the surface's light atoms that it engages. A small imaginary one counts as real, and any under 50 cm⁻¹ is raised to that. Vibrations from the clean face are r²SCAN+rVV10's harmonic ones for the same sort of state without the inhibitor, so they leave out any entropy that crowding takes. Estimated vibrations come from a rule of ours, which turns a gas's rigid motions into soft vibrations and is fitted to calculated ones, so their prefactors are only typical ones. On 919 calculated states, most of them outside that fit, it misses the free energy's thermal part by 12% on average (about 13-fold in a rate at 280 °C), and by far more with bulky ligands, so it's shifted to match a like calculated state where there is one. Every site is taken to cover 0.2 nm², to match the calculated one, to ignore its neighbours and to trap each molecule that strikes it while it's empty. Desorption follows from that by detailed balance. “At once” marks a constant over kT/h, about 10¹³ s⁻¹, where this theory fails and no spread is given. A reaction's rate is how fast an unreacted site is converted for good, if that were its only reaction. A product can fall back until its by-product leaves, or until a further step uses it up, which is assumed to take a second. Only the time that a site spends unreacted is counted, so a rate can exceed that step's. A layer's group that leaves as a molecule counts as lost only once it's in the gas. An H atom that splits off an arriving molecule on a metal is assumed not to return. The rate includes the wait for a molecule, so it can't exceed the collisions, and methods that all reach that limit may still differ on the barrier. Tunnelling, other conformers and a weakly bound molecule's free gliding are left out, so the spread isn't the whole error. These are single steps on an ideal face, and not rates of growth.", "celsius": [250, 400, 550], "pressures_Pa": {"precursor": 10, "inhibitor": 100, "co-reactant": 100}}, "surfaces": {"TiN(100)": {"is": "bare TiN(100)", "work_function_eV": {"r²SCAN+rVV10": 2.79}}, "SiO₂": {"is": "amorphous SiO₂ with 4.1 OH per nm²", "note": "This is one patch of 1.5 nm² of one glass, whose sites differ from each other and from other patches'. It has strained small rings, and hollows about 5 Å deep.", "slab's_band_edges_from_the_vacuum_eV": {"r²SCAN+rVV10": {"highest_filled": -8.15, "lowest_empty": -1.93}, "HSE06-D3(BJ)": {"highest_filled": -9.09, "lowest_empty": -1.75}}}}, "precursor_on_the_clean_surfaces": {"TiN(100)": {"cell": "1.16 nm², 104 atoms before the gas, 3×3 k-points and 510 eV", "whole_molecule": {"held_by": "4 bonds between its Cl and the face's Ti and 1 bond between its Mo and the face's N", "shortest_distances_Å": {"its Cl to the face's Ti": 2.42, "its Mo to the face's N": 2.23}, "its_most_stretched_bond": "Mo–Cl, by 10%", "bader_charge_of_the_bound_molecule_e": -1.43, "binding_energy_eV": {"r²SCAN+rVV10": -6.57, "rev-vdW-DF2": -5.69, "optB88-vdW": -5.89, "spread": "0.88 eV (13%)"}, "vibrations": "calculated", "desorption": {"log10_rate_constant_per_second": {"r²SCAN+rVV10": [-43.1, -29.3, -20.5], "rev-vdW-DF2": [-34.6, -22.7, -15.1], "optB88-vdW": [-36.6, -24.2, -16.4], "spread": [8.5, 6.6, 5.4]}}}, "log10_rate_of_the_fastest_reaction_per_site_per_second": {"r²SCAN+rVV10": [2.2, 1.7, 1.4], "rev-vdW-DF2": [2.8, 2.2, 1.8], "optB88-vdW": [2.9, 2.3, 1.9], "spread": [0.7, 0.6, 0.5]}}, "SiO₂": {"cell": "1.45 nm², 101 atoms before the gas, 1×1 k-points and 540 eV", "whole_molecule": {"held_by": "1 bond between its Mo and the face's O and 1 hydrogen bond between its Cl and the face's H", "shortest_distances_Å": {"its Mo to the face's O": 2.28, "its Cl to the face's H": 2.11}, "bader_charge_of_the_bound_molecule_e": -0.04, "binding_energy_eV": {"r²SCAN+rVV10": -1.08, "rev-vdW-DF2": -0.9, "optB88-vdW": -1.18, "HSE06-D3(BJ)": -1.15, "spread": "0.28 eV (26%)"}, "vibrations": "calculated", "desorption": {"log10_rate_constant_per_second": {"r²SCAN+rVV10": [8.3, 10.4, 11.7], "rev-vdW-DF2": [10.0, 11.7, 12.8], "optB88-vdW": [7.4, 9.7, 11.1], "HSE06-D3(BJ)": [7.6, 9.9, 11.3], "spread": [2.6, 2.0, 1.7]}}}, "log10_rate_of_the_fastest_reaction_per_site_per_second": {"r²SCAN+rVV10": [3.1, 2.3, 1.8], "rev-vdW-DF2": [2.2, 1.6, 1.2], "optB88-vdW": [4.1, 3.7, 3.1], "HSE06-D3(BJ)": [3.8, 3.0, 2.4], "spread": [1.9, 2.1, 1.9]}, "other_reactions": [{"equation": "MoCl₅ → MoCl₄* + Cl*", "no_result": "DFT followed it, but its top, its product or its rate was unsound, so its values are left out. As calculated it wasn't clearly faster than those that are given, though it might be."}]}}, "inhibitor_on_the_clean_surfaces": {"TiN(100)": {"cell": "1.78 nm², 160 atoms before the gas, 3×3 k-points and 510 eV", "doubts": ["Some of these results are doubtful; see the notes after them."], "whole_molecule": {"held_by": "1 bond between its N and the face's Ti", "shortest_distances_Å": {"its N to the face's Ti": 2.55}, "its_most_stretched_bond": "Si–N, by 4%", "bader_charge_of_the_bound_molecule_e": -0.13, "binding_energy_eV": {"r²SCAN+rVV10": -1.89, "rev-vdW-DF2": -1.55, "optB88-vdW": -1.92, "spread": "0.37 eV (20%)"}, "vibrations": "calculated", "desorption": {"log10_rate_constant_per_second": {"r²SCAN+rVV10": [3.9, 7.8, 10.3], "rev-vdW-DF2": [7.2, 10.4, 12.3], "optB88-vdW": [3.7, 7.6, 10.1], "spread": [3.5, 2.8, 2.2]}}}, "other_reactions": [{"equation": "SiMe₂(nOct)(NMe₂) → C₁₂H₂₈NSi* + H*, by C–H scission, with the H going to the face's N", "doubts": ["Some of these results are doubtful; see the notes after them."], "r²SCAN+rVV10": {"top_eV": -0.71, "reaction_energy_eV": -0.81}, "notes_on_the_results": {"doubts": ["At 400 °C its product mostly falls back.", "On its path the molecule comes near its periodic image, so the values include that contact."]}}, {"equation": "SiMe₂(nOct)(NMe₂) → SiMe₂(nOct)* + NMe₂* (one of its paths)", "doubts": ["Some of these results are doubtful; see the notes after them."], "r²SCAN+rVV10": {"top_eV": -0.36, "reaction_energy_eV": -1.13}, "notes_on_the_results": {"doubts": ["At 400 °C its product mostly falls back.", "Its reaction energy is that of a lower form of the product, to which no way was calculated."]}}, {"equation": "SiMe₂(nOct)(NMe₂) → SiMe₂(nOct)* + NMe₂* (one of its paths)", "doubts": ["Some of these results are doubtful; see the notes after them."], "r²SCAN+rVV10": {"top_eV": -0.28, "reaction_energy_eV": -1.39}, "notes_on_the_results": {"doubts": ["At 400 °C its product mostly falls back.", "On its path the molecule comes near its periodic image, so the values include that contact."]}}], "notes_on_the_results": {"doubts": ["The bound molecule comes within 2.4 Å of its periodic image, so its energy includes that contact."]}}, "SiO₂": {"cell": "2.90 nm², 202 atoms before the gas, 1×1 k-points and 540 eV", "doubts": ["Some of these results are doubtful; see the notes after them."], "whole_molecule": {"held_by": "1 hydrogen bond between its N and the face's H", "shortest_distances_Å": {"its N to the face's H": 1.51}, "its_most_stretched_bond": "Si–N, by 4%", "bader_charge_of_the_bound_molecule_e": 0.14, "binding_energy_eV": {"r²SCAN+rVV10": -1.35, "rev-vdW-DF2": -1.29, "optB88-vdW": -1.67, "HSE06-D3(BJ)": -1.47, "ωB97M-V": -1.33, "spread": "0.38 eV (28%)"}, "vibrations": "calculated", "desorption": {"log10_rate_constant_per_second": {"r²SCAN+rVV10": [7.7, 10.4, 12.1], "rev-vdW-DF2": [8.3, 10.9, 12.5], "optB88-vdW": [4.6, 8.1, 10.2], "HSE06-D3(BJ)": [6.5, 9.5, 11.4], "ωB97M-V": [7.9, 10.6, 12.2], "spread": [3.7, 2.8, 2.3]}}}, "notes_on_the_results": {"doubts": ["The bound molecule comes within 2.9 Å of its periodic image, so its energy includes that contact."]}}}, "inhibitor_layers": {"TiN(100)": {"form": "a layer of SiC₁₂H₂₈N from SiMe₂(nOct)(NMe₂), held by C–Ti and N–Ti bonds (SiMe₂(nOct)(NMe₂) → SiC₁₂H₂₈N* + ½ H₂)", "molecules_in_the_cell": 2, "molecules_per_nm2": 1.1, "height_Å": 5.7, "bonds_to_the_face": {"C–Ti": {"for_each_molecule": 1.0, "mean_Å": 2.25}, "N–Ti": {"for_each_molecule": 1.0, "mean_Å": 2.41}}, "share_of_the_face_hidden_from_above": 0.84, "widest_opening_from_above_Å": 2.3, "widest_opening_with_one_missing_Å": 7.2, "loss_by_heat": {"equation": "C₁₂H₂₈NSi* → CH₃* + C₁₁H₂₅NSi*", "doubts": ["Only the scission of one of each molecule's Si–C bonds was searched. Its other bonds may part far sooner.", "Some of these results are doubtful; see the notes after them."], "top_eV": {"r²SCAN+rVV10": 1.92, "rev-vdW-DF2": 1.97, "optB88-vdW": 1.91, "spread": "0.06 eV (3%)"}, "reaction_energy_eV": {"r²SCAN+rVV10": 1.86, "rev-vdW-DF2": 1.92, "optB88-vdW": 1.86, "spread": "0.06 eV (3%)"}, "vibrations": "calculated and estimated", "log10_rate_of_crossing_its_top_per_molecule_per_second": {"r²SCAN+rVV10": [-5.2, -1.1, 1.4], "rev-vdW-DF2": [-5.8, -1.6, 1.1], "optB88-vdW": [-5.2, -1.1, 1.5], "spread": [0.6, 0.5, 0.4]}, "notes_on_the_results": {"doubts": ["By r²SCAN+rVV10 at 400 °C its product mostly falls back, so its rate of crossing is an upper limit on its decomposing by this path.", "A stretch of its way has no located saddle, and a higher one may lie there.", "Its saddle is very loose, or another motion's.", "In C₁₂H₂₈NSi* → CH₃* + C₁₁H₂₅NSi* nothing was followed to the gas. Its products lie where the path ended, which may be far above their lowest places. So the molecule may decompose nearly as fast as it crosses that top."]}}, "loss_by_H₂": {"equation": "C₁₂H₂₈NSi* + H₂ → SiMe₂(nOct)(NMe₂) + H*", "doubts": ["Some of these results are doubtful; see the notes after them."], "top_eV": {"r²SCAN+rVV10": 0.57, "rev-vdW-DF2": 0.64, "optB88-vdW": 0.68, "spread": "0.11 eV (19%)"}, "reaction_energy_with_the_by_product_in_the_gas_eV": {"r²SCAN+rVV10": 1.63, "rev-vdW-DF2": 1.45, "optB88-vdW": 1.89, "spread": "0.44 eV (27%)"}, "vibrations": "calculated", "log10_rate_per_molecule_per_second": {"r²SCAN+rVV10": [-5.3, -1.9, -0.7], "rev-vdW-DF2": [-3.8, -2.1, -1.2], "optB88-vdW": [-7.7, -3.6, -1.5], "spread": [3.9, 1.7, 0.8]}, "notes_on_the_results": {"doubts": ["On its path the molecule comes near its periodic image, so the values include that contact."]}}}, "SiO₂": {"form": "a layer of SiC₁₀H₂₃ from SiMe₂(nOct)(NMe₂), held by Si–O bonds, in place of some of the face's H (SiMe₂(nOct)(NMe₂) + H* → SiC₁₀H₂₃* + C₂H₇N)", "molecules_in_the_cell": 4, "molecules_per_nm2": 2.8, "height_Å": 10.0, "bonds_to_the_face": {"Si–O": {"for_each_molecule": 1.0, "mean_Å": 1.67}}, "share_of_the_face_hidden_from_above": 0.99, "widest_opening_from_above_Å": 0.6, "widest_opening_with_one_missing_Å": 3.1, "face's_protons_left_in_the_cell": {"O–H": 2}, "loss_by_heat": {"equation": "C₁₀H₂₃OSi* + H* → C₁₀H₂₄OSi", "doubts": ["Some of these results are doubtful; see the notes after them."], "top_eV": {"r²SCAN+rVV10": 2.11, "rev-vdW-DF2": 2.0, "optB88-vdW": 2.07, "HSE06-D3(BJ)": 2.16, "ωB97M-V": 2.12, "spread": "0.16 eV (8%)"}, "reaction_energy_with_the_by_product_in_the_gas_eV": {"r²SCAN+rVV10": 3.26, "rev-vdW-DF2": 3.15, "optB88-vdW": 3.68, "HSE06-D3(BJ)": 3.35, "ωB97M-V": 3.38, "spread": "0.53 eV (16%)"}, "vibrations": "calculated", "log10_rate_per_molecule_per_second": {"r²SCAN+rVV10": [-10.2, -3.7, -0.6], "rev-vdW-DF2": [-9.2, -2.9, 0.0], "optB88-vdW": [-14.2, -6.6, -1.8], "HSE06-D3(BJ)": [-11.0, -4.3, -0.9], "ωB97M-V": [-11.4, -4.4, -0.7], "spread": [5.0, 3.7, 1.8]}, "notes_on_the_results": {"doubts": ["Its saddle is that of one stage of the reaction, and wasn't joined to the reactants and the product, so a higher one may lie on the way.", "The step C₁₀H₂₃OSi* + H* → C₁₀H₂₄OSi uses up a cell's 2 remaining acidic H, so by itself it can take at most 2 of its 4 molecules, and only thins the layer.", "The layer is crowded, in that its weakest molecule gains 0.5 eV less than a lone one in r²SCAN+rVV10. Any one molecule's loss can relieve that, so a fast loss may only thin the layer."]}}, "loss_by_H₂": {"equation": "C₁₀H₂₃Si* + H₂ → C₁₀H₂₄Si + H*", "doubts": ["Some of these results are doubtful; see the notes after them."], "top_eV": {"r²SCAN+rVV10": 2.41, "rev-vdW-DF2": 2.35, "optB88-vdW": 2.4, "HSE06-D3(BJ)": 2.43, "ωB97M-V": 2.52, "spread": "0.17 eV (7%)"}, "reaction_energy_with_the_by_product_in_the_gas_eV": {"r²SCAN+rVV10": 1.95, "rev-vdW-DF2": 1.89, "optB88-vdW": 2.49, "HSE06-D3(BJ)": 1.96, "ωB97M-V": 2.16, "spread": "0.60 eV (31%)"}, "vibrations": "calculated", "log10_rate_per_molecule_per_second": {"r²SCAN+rVV10": [-20.1, -14.8, -11.5], "rev-vdW-DF2": [-19.5, -14.4, -11.1], "optB88-vdW": [-20.0, -14.8, -11.4], "HSE06-D3(BJ)": [-20.2, -15.0, -11.6], "ωB97M-V": [-21.1, -15.6, -12.2], "spread": [1.6, 1.2, 1.1]}, "notes_on_the_results": {"doubts": ["On its path the molecule comes near its periodic image, so the values include that contact.", "The layer is crowded, in that its weakest molecule gains 0.5 eV less than a lone one in r²SCAN+rVV10. Any one molecule's loss can relieve that, so a fast loss may only thin the layer."]}}}}, "precursor_on_a_full_layer": {"TiN(100)": "It wasn't calculated, since this layer isn't shown to stay at any of these temperatures, by any of the methods.", "SiO₂": {"cell": "1.45 nm², with 233 atoms in the slab and its layer, 1×1 k-points and a cutoff of 540 eV", "not_searched": ["The clean face's reaction MoCl₅ → MoCl₄* + Cl* wasn't searched here."], "whole_molecule": {"held_by": "no bond or hydrogen bond, going by distances", "shortest_distances_Å": {"its Cl to an inhibitor's H": 2.8}, "height_of_its_Mo_above_the_undisturbed_layer's_highest_heavy_atom_Å": -4.9, "bader_charge_of_the_bound_molecule_e": -0.02, "binding_energy_eV": {"r²SCAN+rVV10": -0.83, "rev-vdW-DF2": -0.8, "optB88-vdW": -1.14, "HSE06-D3(BJ)": -0.98, "spread": "0.34 eV (41%)"}, "vibrations": "estimated", "desorption": {"log10_rate_constant_per_second": {"r²SCAN+rVV10": [9.9, 11.4, 12.3], "rev-vdW-DF2": [10.2, 11.6, 12.5], "optB88-vdW": [6.9, 9.1, 10.4], "HSE06-D3(BJ)": [8.5, 10.3, 11.4], "spread": [3.3, 2.5, 2.1]}}}, "log10_rate_of_the_fastest_reaction_per_site_per_second": {"r²SCAN+rVV10": [-16.5, -13.0, -10.7], "rev-vdW-DF2": [-18.3, -14.4, -11.8], "optB88-vdW": [-16.7, -13.1, -10.8], "HSE06-D3(BJ)": [-17.5, -13.7, -11.3], "spread": [1.8, 1.4, 1.1]}, "other_reactions": [{"equation": "O–H* + MoCl₅ → O–MoCl₄* + HCl", "doubts": ["Its way in between the inhibitors wasn't followed all the way from the gas, and may have a higher point.", "Some of these results are doubtful; see the notes after them."], "r²SCAN+rVV10": {"top_eV": 2.5, "reaction_energy_with_the_by_product_in_the_gas_eV": 1.59}, "notes_on_the_results": {"doubts": ["Its saddle wasn't followed down to the reactants and the products."]}}]}}, "precursor_on_a_layer_with_one_molecule_missing": {"TiN(100)": "It wasn't calculated, since this layer isn't shown to stay at any of these temperatures, by any of the methods.", "SiO₂": {"cell": "1.45 nm², with 200 atoms in the slab and its layer, 1×1 k-points and a cutoff of 540 eV", "not_searched": ["The clean face's reaction MoCl₅ → MoCl₄* + Cl* wasn't searched here."], "whole_molecule": {"held_by": "no bond or hydrogen bond, going by distances", "shortest_distances_Å": {"its Cl to an inhibitor's H": 2.75}, "height_of_its_Mo_above_the_undisturbed_layer's_highest_heavy_atom_Å": -2.1, "bader_charge_of_the_bound_molecule_e": -0.04, "binding_energy_eV": {"r²SCAN+rVV10": -0.67, "rev-vdW-DF2": -0.61, "optB88-vdW": -0.89, "HSE06-D3(BJ)": -0.75, "spread": "0.28 eV (42%)"}, "vibrations": "estimated", "desorption": {"log10_rate_constant_per_second": {"r²SCAN+rVV10": [11.5, 12.7, "at once"], "rev-vdW-DF2": [12.0, 13.0, "at once"], "optB88-vdW": [9.3, 11.0, 12.0], "HSE06-D3(BJ)": [10.6, 12.0, 12.8], "spread": [2.7, 2.0, null]}}}, "log10_rate_of_the_fastest_reaction_per_site_per_second": {"r²SCAN+rVV10": [-1.1, -1.4, -1.5], "rev-vdW-DF2": [-3.1, -2.9, -2.7], "optB88-vdW": [-0.7, -1.1, -1.2], "HSE06-D3(BJ)": [-0.8, -1.1, -1.3], "spread": [2.4, 1.8, 1.5]}, "other_reactions": [{"equation": "O–[C₁₀H₂₃Si]* + MoCl₅ → O–MoCl₄* + [C₁₀H₂₃Si]Cl, where the inhibitor's group is in square brackets", "r²SCAN+rVV10": {"top_eV": 2.19, "reaction_energy_with_the_by_product_in_the_gas_eV": 0.63}, "notes_on_the_results": {"doubts": ["The search met a form of the layer that lies 0.50 eV below the one that it was given, and its energies count from that."]}}], "notes_on_the_results": {"doubts": ["The search met a form of the layer that lies 0.50 eV below the one that it was given, and its energies count from that.", "The precursor binds less strongly here than on the full layer. That layer's pose was tried here too, less the missing molecule, and did worse than there."]}}}, "comparison": {"about": "These are calculated steps on ideal slabs, and no forecast of whether or where a film grows, even where the methods agree. A rule that we built on such steps called 22 of 50 published cases of selective deposition rightly (44%), where always saying “no selectivity” gets 25. What follows comes from the same states as the rates above. The precursor's uptake is how often an empty site gains it for at least a second. Where the bound molecule stays that long, every collision is assumed to count, less any that a calculated saddle before that state turns back. Otherwise it's the collisions times the chance of its likeliest reaction that leaves its central atom there. It has a range where a product can fall back or carry that atom off, or where the whole molecule, if it ignored its neighbours, would fill most sites but leaves within a second, as the further step that uses that state up takes a second or no time. Where r²SCAN+rVV10 has a by-product leave within that second, its calculated exit is the further step, and gives no range. By our own criterion the inhibitor stays where a lone molecule takes the layer's form within 100 s at 100 Pa, and then can't return to the gas within a second. A form that loses an H to a metal, or an acidic one to a bare metallic nitride's N or a metal's adsorbed O (whose hop to the metal is assumed), stays instead unless it's over 0.2 eV uphill in free energy, with that H adsorbed or gone as H₂ at 0.1 Pa, and always where we lack the H's energy. The layer is then taken to be complete, unless heat removes one of its molecules, or takes one over the top of a scission on a metal (other than a β hydrogen's), within a second, which may only thin it, and the precursor then has no rate. Nor has it where a form that wouldn't last crosses such a top, or loses one of two fragments other than H, sooner than it returns to the gas. Otherwise, where no form stays the surface is taken to be clean, though a few molecules may still break there, and where only another form does, whose layer wasn't calculated, the precursor has no rate. A layer is full by our own cut-off on what a further molecule gains, and a missing molecule's site is as it was before the inhibitor came. Further bonds, cross-links and reactions of a molecule's leftover ligands are left out, and only a few sorts of loss were searched. A form that has given off a by-product is assumed not to return, though on a hydroxylated oxide it might, by taking a neighbouring OH's proton.", "the_inhibitor's_fate": {"TiN(100)": {"note": "These leave out a possible way of decomposing, which wasn't searched.", "r²SCAN+rVV10": ["reacts too slowly to stay", "reacts too slowly to stay", "reacts too slowly to stay"], "rev-vdW-DF2": ["reacts too slowly to stay", "reacts too slowly to stay", "doesn't stay"], "optB88-vdW": ["reacts too slowly to stay", "reacts too slowly to stay", "reacts too slowly to stay"]}, "SiO₂": {"r²SCAN+rVV10": ["stays", "stays", "stays"], "rev-vdW-DF2": ["stays", "stays", "is thinned by heat"], "optB88-vdW": ["stays", "stays", "stays"], "HSE06-D3(BJ)": ["stays", "stays", "stays"], "ωB97M-V": ["stays", "stays", "stays"]}}, "log10_of_the_precursor's_uptake_on_TiN(100)_over_that_on_SiO₂": {"without the inhibitor": {"r²SCAN+rVV10": [1.0, 1.8, 2.2], "rev-vdW-DF2": [2.0, 2.5, 2.8], "optB88-vdW": [0.0, 0.4, 1.0], "spread": [2.0, 2.1, 1.8]}}}, "run_times": {"about": "Measured hours of all the calculations that this pair draws on, most of which other records share. A card is a GPU.", "programs": ["dft", "dft", "PET-MAD-S 1.6.0", "dft-python", "simple-dftd3 1.7"], "r²SCAN+rVV10": {"core_hours": 5431.02}, "rev-vdW-DF2": {"core_hours": 249.52}, "optB88-vdW": {"core_hours": 348.62}, "HSE06-D3(BJ)": {"core_hours": 194.34, "card_hours": 0.07}, "ωB97M-V": {"core_hours": 313.88, "card_hours": 0.03}, "searches, and other runs": {"core_hours": 1049.64, "card_hours": 0.2}}}